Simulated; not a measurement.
{"formula": "LaMg2", "space_group": "P6_3/mmc", "property": "phonon-limited electrical resistivity", "method": {"name": "Harmonic phonons and their coupling to the electrons by linear response in r²SCAN, without spin–orbit coupling, and then the Boltzmann equation, whose result our own script scales to the converged plasma energy", "program": "dft", "known_error": "In our tests it gave 0.35 to 1.6 times the measured resistivities of 37 compounds, and typically 0.85 times."}, "notes": ["The mesh of phonons stands for a supercell 12 Å wide. The electrons' smearing of 0.4 eV, with which the phonons were calculated, can hide a weak charge-density wave. For the sums over the Fermi surface, the phonons and their coupling were interpolated onto a much denser mesh.", "The resistivity that is given without an axis is the inverse of the conductivity's mean over directions, the mean free path is a mean too, and the plasma energy a root mean square.", "In our tests on 20 superconductors, λ in r²SCAN was typically 1.5 times the value inferred from experiment.", "The remaining notes are on the crystal's structure and ground state.", "A real form can lie above another if it is made at high pressure or temperature. DFT can also misrank two forms, as r²SCAN puts rutile above anatase, and hcp Co above bcc."], "caution": "Some of these results are doubtful; see the notes after them.", "structure": {"cell": {"a": 6.239, "c": 10.103}, "sites": [["La", "4f", "1/3", "2/3", 0.0708], ["Mg", "2a", 0, 0, 0], ["Mg", "6h", 0.8306, 0.6612, 0.25]], "relaxed_in": "r²SCAN", "starting_structure": "a calculated one from the Materials Project"}, "values": {"resistivity_300K_microohm_cm": 150, "resistivity_by_axis_300K_microohm_cm": {"a": 140, "c": 200}, "resistivity_rise_300K_percent_per_K": 0.34, "resistivity_77K_microohm_cm": 33, "resistivity_of_8nm_wire_along_best_of_three_axes_300K_microohm_cm": 170, "current_weighted_mean_free_path_300K_nm": 2.1, "drude_lifetime_300K_fs": 5.3, "electronic_thermal_conductivity_by_wiedemann_franz_300K_W_per_m_K": 4.8, "plasma_energy_eV": 2.4, "plasma_energy_by_axis_eV": {"a": 2.6, "c": 2.2}, "root_mean_square_fermi_speed_1e6_m_per_s": 0.26, "states_of_both_spins_at_fermi_level_per_eV_per_atom": 0.99, "electron_phonon_coupling_lambda": 0.81, "transport_electron_phonon_coupling": 0.78, "phonon_energy_below_which_half_of_the_transport_coupling_lies_meV": 6.9, "phonon_energy_below_which_half_of_the_resistivity_at_77K_lies_meV": 6.6}, "ground_state": {"method": "r²SCAN", "program": "dft", "energy_above_hull_meV_per_atom": 13, "magnetic_order": "none"}, "notes_on_the_results": {"notes": ["In μΩ cm, the resistivity is 1207 times the transport coupling, λ_tr, over the square of the plasma energy in eV, times 0.98 for how fully 300 K excites the phonons, and times 0.99 for the rest: the current favours the states that scatter least, and the bands change within kT of the Fermi level. The rise with temperature and the value at 77 K are by Ziman's formula, which at 77 K lay 10 to 80% above the full Boltzmann equation in our tests.", "The mean free path is so short that a real crystal's resistivity would begin to saturate, below the value given. The wire is a square one along a, the best of three directions at right angles, whose walls scatter every electron diffusely. Wires in other directions may differ: in our two tests on cubic metals, they gave up to 7% more in NiAl, and about twice as much in ReO₃.", "The mean free path isn't scaled to the converged plasma energy, and its convergence with the mesh for the Fermi surface wasn't checked. With an eighth of the points on the mesh for the Fermi surface, the resistivity comes out within 1%, and the wire's differs by 1%. The full mesh's density of states is within 3% of the converged one. The phonons' own mesh wasn't refined.", "The remaining notes are on the crystal's structure and ground state.", "The crystal lies 13 meV per atom above another structure of this formula, a measured one (COD 2206344) in space group Fd-3m."]}, "run_times": {"this_property": ["r²SCAN single point, 2 runs (12 atoms): 8 s (48 k-points) and 17 s (320 k-points) on 4 vCPUs (AMD EPYC).", "r²SCAN relaxation (12 atoms, 144 k-points, 2 steps): 5 s on 16 vCPUs (AMD EPYC).", "r²SCAN DFPT electron–phonon coupling with its ground state, Boltzmann resistivity and Eliashberg equations (12 atoms, 6×6×6 k-mesh, 2×2×2 q-mesh, 14×14×14 fine k- and q-mesh): 19 min on 60 vCPUs (Intel Xeon).", "Together these used 20 vCPU-hours."]}}